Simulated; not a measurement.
{"formula": "K4H3F", "space_group": "Pm-3m", "property": "band gap", "method": {"name": "HSE06, without phonons or spin–orbit coupling, but for the values that name the coupling", "program": "dft"}, "structure": {"cell": {"a": 5.536}, "sites": [["K", "1a", 0, 0, 0], ["K", "3c", 0, 0.5, 0.5], ["H", "3d", 0.5, 0, 0], ["F", "1b", 0.5, 0.5, 0.5]], "relaxed_in": "r²SCAN", "starting_structure": "a calculated one from the Alexandria database"}, "values": {"band_gap_eV": 4.54, "gap_type": "direct", "valence_top_at": "R", "conduction_bottom_at": "R", "least_direct_gap_eV": 4.54, "band_gap_with_spin_orbit_eV": 4.54}, "ground_state": {"method": "r²SCAN", "program": "dft", "energy_above_hull_meV_per_atom": 9, "band_gap_eV": 3.89, "magnetic_order": "none"}, "notes_on_the_results": {"notes": ["Spin–orbit coupling doesn't change the gap in r²SCAN on this structure, and so is taken not to change HSE06's."], "on_the_method": {"known_error": "In our tests on ten ionic halides to which it gave 4 to 6 eV, HSE06 was 1.1 to 2.6 eV narrower than the measured band gap."}}, "run_times": {"this_property": ["HSE06 single point (8 atoms, 32 k-points): 5 s on 16 vCPUs (Intel Xeon).", "r²SCAN+SOC single point with band energies (8 atoms, 54 k-points, with a search for the band edges over many further k-points): 5 s on 16 vCPUs (Intel Xeon).", "Together these used 2.7 vCPU-minutes.", "Of these, the runs added for a study of the band edges with spin–orbit coupling (methods run: r²SCAN+SOC) used 80 vCPU-seconds.", "A calculation may also rest on runs that weren't added for it."]}}